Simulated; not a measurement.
{"formula": "Ti3GaN", "space_group": "P4/mbm", "property": "Bader charges", "method": {"name": "r²SCAN, with Bader's analysis of the density", "program": "our DFT code", "known_error": "In our tests on over 100 crystals, our DFT code's and VASP's mean charges of an element differed by 0.01 e in the median, and by about 0.3 e at most, in perchlorates, where our DFT code's match a calculation with all the electrons."}, "notes": ["Sites are numbered by element in the order of the structure's list, and are given only where an element's atoms differ by 0.05 e or more.", "A Bader charge is not an oxidation state: in a salt it's usually smaller, and in an alloy it also counts how the atoms share the space.", "Our own script averages the atoms' charges, and gives any maximum of the density on a bond between two like atoms of a non-metal or metalloid to those atoms.", "Electrons between the atoms, as in an electride, count as an atom's unless the density has a maximum there."], "caution": "The crystal's structure or ground state is in some doubt; see the notes after the results.", "structure": {"cell": {"a": 5.655, "c": 4.273}, "sites": [["Ti", "2a", 0, 0, 0], ["Ti", "4h", 0.2043, 0.7043, 0.5], ["Ga", "2d", 0, 0.5, 0], ["N", "2b", 0, 0, 0.5]], "relaxed_in": "r²SCAN", "starting_structure": "a calculated one from the Open Quantum Materials Database"}, "values": {"mean_charges_e": {"Ti": 1.23, "Ga": -1.68, "N": -2.0}, "charges_of_unlike_sites_e": {"Ti1": 1.28, "Ti2": 1.2}, "mean_basin_volumes_Å3": {"Ti": 11.1, "Ga": 23.6, "N": 11.5}}, "ground_state": {"method": "r²SCAN", "program": "our DFT code", "energy_above_hull_meV_per_atom": 75, "magnetic_order": "ferromagnetic", "kind_of_order_is_decided_in_this_method": false}, "notes_on_the_results": {"notes": ["The remaining notes are on the crystal's structure and ground state.", "The crystal lies 75 meV per atom above another structure of this formula, one from OQMD in space group Cmcm.", "The magnetic order is undecided, since the lowest states are too close to rank with confidence. DFT often gives a metal weak moments that the real one lacks, so this one's may not be real."]}, "run_times": {"this_property": ["Our DFT code, r²SCAN single point with Bader charges (10 atoms, 768 k-points, spin-polarised): 29 s on 16 vCPUs (AMD EPYC)."]}}